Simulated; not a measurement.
{"series": "Capture at the levels of Cd_Si in SiGe, ordered as zinc blende (the real alloy is random)", "what_changes": "the charge", "about": "These values are gathered from the members' own records, and the series may have further members that aren't given here. A pair of members is compared in the methods that have both. The methods disagree on it if two put it in opposite orders, each by more than any stated margin, and it's otherwise too close to tell if one is within that margin. Signs are counted likewise. A percentage is null where the mean size is within the margin. Agreement between methods doesn't show that they're right.", "quantities": [{"quantity": "the level above the valence band, in eV", "methods_and_checks": ["DFT, in supercells of 120 to 224 sites, with the screened hybrid HSE06, r²SCAN with 1/ε∞ of exact exchange (DD-r²SCAN), the middle-range hybrid HISS and plain r²SCAN. Each has its own band edges and its own curves, along the line between the two charges' minima. A small v is a vacancy. HSE06's levels passed their lab check, missing 55 measured ones, mostly in Si, Ge and GaN, by 0.13 eV on average (10% of the gap), while HISS's and r²SCAN's failed it. HSE06's differences within a host missed by 0.14 eV, nearly their own mean size, its only three in oxides were about 0.4 eV too shallow, and no gate oxide or silicon nitride was checked."], "members": [{"member": "(0/-1)", "note": "Its own record has further notes.", "HISS": 0.39, "r²SCAN": 0.22}, {"member": "(-1/-2)", "HSE06": 0.55, "DD-r²SCAN": 0.55, "HISS": 0.7, "r²SCAN": 0.42}]}, {"quantity": "the mean of the two charges' relaxation energies, in eV", "methods_and_checks": ["DFT, in supercells of 120 to 224 sites, with the screened hybrid HSE06, r²SCAN with 1/ε∞ of exact exchange (DD-r²SCAN), the middle-range hybrid HISS and plain r²SCAN. Each has its own band edges and its own curves, along the line between the two charges' minima. A small v is a vacancy. These missed their lab check: 20 in HSE06, mostly in GaN, were too large by 0.17 eV on average (53% of their mean), as an offset and not a factor, though changes within a host were good to 28%."], "members": [{"member": "(0/-1)", "note": "Its own record has further notes. HSE06's rests on an extended curve.", "HSE06": 0.09, "DD-r²SCAN": 0.07, "HISS": 0.14, "r²SCAN": 0.04}, {"member": "(-1/-2)", "note": "r²SCAN's rests on an extended curve.", "HSE06": 0.12, "DD-r²SCAN": 0.1, "HISS": 0.17, "r²SCAN": 0.05}], "agreement": {"margin": 0.03, "all methods": {"on_each_member's_sign": {"disagree": 0}, "on_each_pair's_order": {"agree": 0, "disagree": 0}}, "DD-r²SCAN against HSE06": {"on_each_member's_sign": {"disagree": 0}, "on_each_pair's_order": {"agree": 0, "disagree": 0}, "mean_difference": -0.02, "mean_absolute_difference_as_percent_of_the_mean_size": 19.0, "mean_absolute_difference_in_changes_between_members_as_percent_of_their_mean_size": null}, "HISS against HSE06": {"on_each_member's_sign": {"disagree": 0}, "on_each_pair's_order": {"agree": 0, "disagree": 0}, "mean_difference": 0.05, "mean_absolute_difference_as_percent_of_the_mean_size": 47.6, "mean_absolute_difference_in_changes_between_members_as_percent_of_their_mean_size": null}, "r²SCAN against HSE06": {"on_each_member's_sign": {"disagree": 0}, "on_each_pair's_order": {"agree": 0, "disagree": 0}, "mean_difference": -0.06, "mean_absolute_difference_as_percent_of_the_mean_size": 57.1, "mean_absolute_difference_in_changes_between_members_as_percent_of_their_mean_size": null}}}, {"quantity": "the classical barrier to capturing an electron, in eV, where the level is in the gap and the curves give one under 2.5", "methods_and_checks": ["DFT, in supercells of 120 to 224 sites, with the screened hybrid HSE06, r²SCAN with 1/ε∞ of exact exchange (DD-r²SCAN), the middle-range hybrid HISS and plain r²SCAN. Each has its own band edges and its own curves, along the line between the two charges' minima. A small v is a vacancy. These missed their lab check: half of 16 in HSE06 were 0.12 to 2.3 eV where the measured activation energy is under 0.09, so a high one doesn't show that the real capture is slow."], "members": [{"member": "(0/-1)", "note": "Its own record has further notes. HSE06's is 1.2 to 1.9, by where the extension begins. HISS's and r²SCAN's rest on an extended curve."}, {"member": "(-1/-2)", "note": "HSE06's, DD-r²SCAN's and HISS's rest on an extended curve."}]}, {"quantity": "the classical barrier to capturing a hole, in eV, where the level is in the gap and the curves give one under 2.5"}]}